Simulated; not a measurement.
{"formula": "LaPdCuP2", "space_group": "I-4m2", "property": "Bader charges", "method": {"name": "r²SCAN, with Bader's analysis of the density", "program": "our DFT code", "known_error": "In our tests on over 100 crystals, our DFT code's and VASP's mean charges of an element differed by 0.01 e in the median, and by about 0.3 e at most, in perchlorates, where our DFT code's match a calculation with all the electrons."}, "notes": ["A Bader charge is not an oxidation state: in a salt it's usually smaller, and in an alloy it also counts how the atoms share the space.", "Our own script averages the atoms' charges, and gives any maximum of the density on a bond between two like atoms of a non-metal or metalloid to those atoms.", "Electrons between the atoms, as in an electride, count as an atom's unless the density has a maximum there."], "structure": {"cell": {"a": 4.152, "c": 9.921}, "sites": [["La", "2a", 0, 0, 0], ["Pd", "2c", 0, 0.5, 0.25], ["Cu", "2d", 0, 0.5, 0.75], ["P", "4e", 0, 0, 0.3833]], "relaxed_in": "r²SCAN", "starting_structure": "a calculated one from the Alexandria database"}, "values": {"mean_charges_e": {"La": 1.58, "Pd": -0.34, "Cu": 0.23, "P": -0.73}, "mean_basin_volumes_Å3": {"La": 20.1, "Pd": 17.2, "Cu": 12.4, "P": 17.9}}, "ground_state": {"method": "r²SCAN", "program": "our DFT code", "energy_above_hull_meV_per_atom": 42, "magnetic_order": "none"}, "run_times": {"this_property": ["Our DFT code, r²SCAN single point with Bader charges (5 atoms, 1,125 k-points): 19 s on 4 vCPUs (AMD EPYC)."]}}